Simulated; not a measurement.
{"formula": "Ce7Ni3", "space_group": "P6_3mc", "property": "Bader charges", "method": {"name": "r²SCAN, with Bader's analysis of the density", "program": "our DFT code", "known_error": "In our tests on over 100 crystals, our DFT code's and VASP's mean charges of an element differed by 0.01 e in the median, and by about 0.3 e at most, in perchlorates, where our DFT code's match a calculation with all the electrons."}, "notes": ["Sites are numbered by element in the order of the structure's list, and are given only where an element's atoms differ by 0.05 e or more.", "A Bader charge is not an oxidation state: in a salt it's usually smaller, and in an alloy it also counts how the atoms share the space.", "Our own script averages the atoms' charges, and gives any maximum of the density on a bond between two like atoms of a non-metal or metalloid to those atoms.", "Electrons between the atoms, as in an electride, count as an atom's unless the density has a maximum there.", "The remaining notes are on the crystal's structure and ground state.", "r²SCAN leaves the 4f electron of trivalent Ce at the Fermi level, which can make an insulator a metal. A partly filled 4f shell has several states in r²SCAN, and a calculation can end in one that is up to 0.1 eV per atom above the lowest.", "r²SCAN can give a metal moments that are too large, or that the real one lacks, and can choose the wrong order."], "caution": "The crystal's structure or ground state is in some doubt; see the notes after the results.", "values": {"mean_charges_e": {"Ce": 0.63, "Ni": -1.46}, "charges_of_unlike_sites_e": {"Ce1": 0.66, "Ce2": 0.72, "Ce3": 0.52}, "mean_basin_volumes_Å3": {"Ce": 25.9, "Ni": 21.9}}, "structure": {"cell": {"a": 9.637, "c": 6.132}, "sites": [["Ce", "2b", "1/3", "2/3", 0], ["Ce", "6c", 0.1268, 0.8732, 0.2071], ["Ce", "6c", 0.4585, 0.5415, 0.4916], ["Ni", "6c", 0.1863, 0.8137, 0.7433]], "relaxed_in": "r²SCAN", "starting_structure": "a measured one from the Crystallography Open Database"}, "ground_state": {"method": "r²SCAN", "program": "our DFT code", "energy_above_hull_meV_per_atom": 96, "magnetic_order": "antiferromagnetic", "kind_of_order_is_decided_in_this_method": false}, "notes_on_the_results": {"notes": ["The remaining notes are on the crystal's structure and ground state.", "Its volume ends 9% smaller than in the measured structure from which it began, which is beyond the usual error.", "The magnetic order is undecided, since the lowest states are too close to rank with confidence."]}, "run_times": {"this_property": ["Our DFT code, r²SCAN single point with Bader charges (20 atoms, 200 k-points, spin-polarised): 22 min on 16 vCPUs (AMD EPYC)."]}}